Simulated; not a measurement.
{"formula": "KGdCu2F8", "space_group": "I422", "property": "magnetic ground state among collinear orders", "method": {"name": "r²SCAN", "program": "dft", "known_error": "On compounds whose moments are Gd's in our tests, it told rightly whether a magnet has a net moment or is an antiferromagnet in 74 of 88, and gave a net moment to 14 of the 68 antiferromagnets. Its competing phases and elements may have used any of our builds. Put on one zero, their energies agreed within 0.13 meV per atom in nine of ten, but about one magnetic run in fifty ended in another state."}, "notes": ["The moments are spins alone, and a site's is that within a sphere whose radius is about 0.4 of its atom's shortest bond."], "caution": "Some of these results are doubtful; see the notes after them.", "structure": {"cell": {"a": 5.675, "c": 10.337}, "sites": [["K", "2a", 0, 0, 0], ["Gd", "2b", 0, 0, 0.5], ["Cu", "4d", 0, 0.5, 0.25], ["F", "16k", 0.1453, 0.3077, 0.6241]], "relaxed_in": "r²SCAN", "starting_structure": "a calculated one, made by putting other elements into a structure from the Materials Project or the Crystallography Open Database and relaxing it with the learned potential PET-OMat"}, "values": {"magnetic_order": "antiferromagnetic", "kind_of_order_is_decided_in_this_method": true, "net_moment_μB_per_formula_unit": 0.0, "site_moments_μB": {"Gd": [6.88, -6.88], "Cu": [0.77, -0.77], "F": [0.06, -0.06]}, "list_of_orders": [{"order": "the ground state's order (spins opposed in none of the Cu–Cu pairs at 4.01 Å, all at 5.17 Å and half of the Cu–Gd pairs at 3.84 Å)", "energy_meV_per_magnetic_atom": -0.9}, {"order": "spins opposed in all of the Cu–Cu pairs at 4.01 Å, none at 5.17 Å and half of the Cu–Gd pairs at 3.84 Å", "energy_meV_per_magnetic_atom": -0.7}, {"order": "spins opposed in half of the Cu–Cu pairs at 4.01 Å, all at 5.17 Å and half of the Cu–Gd pairs at 3.84 Å", "energy_meV_per_magnetic_atom": -0.5}, {"order": "Cu opposed to Gd (spins opposed in none of the Cu–Cu pairs at 4.01 Å, none at 5.17 Å and all of the Cu–Gd pairs at 3.84 Å)", "energy_meV_per_magnetic_atom": -0.1}, {"order": "parallel spins", "energy_meV_per_magnetic_atom": 0}]}, "ground_state": {"method": "r²SCAN", "program": "dft", "energy_above_hull_meV_per_atom": 20}, "notes_on_the_results": {"notes": ["By their coarse meshes of k-points, the list's energies can be several meV off.", "The lowest orders that were compared lie within 1 meV per magnetic atom of each other, so in this method the crystal would order only below about 10 K, if at all, unless other pairs of spins couple more strongly.", "Cu spins are parallel out to 4.01 Å, and opposed in all of the Cu–Cu pairs at 5.17 Å and in none at 5.67 Å. Gd spins are parallel out to 5.67 Å, and opposed in all of the Gd–Gd pairs at 6.54 Å and in none at 8.03 Å. The spins form (001) layers 2.6 Å apart, two up and two down.", "This is the lowest state found from nine collinear starts. The list's distances and energies, per Gd or Cu atom, are from rougher runs with fewer k-points, on the structure relaxed from parallel spins. With the full k-points, and relaxed only where that promised a gain, this state lies 0.9 meV per Gd or Cu atom below parallel spins. Relaxing this order promised next to no gain, so its structure is the one to which the parallel start relaxed. The list leaves out further states, from −0.5 up.", "Without a U, the gap in r²SCAN of a compound with moments on an open d shell can be several times too narrow."]}}